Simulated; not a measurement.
{"formula": "Ba2SnTe2S2", "space_group": "P2_1/m", "property": "surface energy and band edges", "of": {"face": "(0 0 1)", "termination": "Ba, with Te at 0.29 Å beneath it as cut"}, "method": {"name": "r²SCAN+rVV10 on a slab, with HSE06 for the band edges that are marked so", "program": "dft", "known_error": "In our tests on ten faces, ionisation energies were on average 0.4 eV off in HSE06 and 0.8 in r²SCAN, and up to 1.1 and 1.7 too low (MgO), and seven faces' affinities 0.3 and 0.4 eV off on average, and up to 0.9 and 1.2; the surface energy is untested."}, "notes": ["The cut breaks 7.4 Ba–S (3.27 Å) and 3.7 Ba–Te (3.63 Å) bonds per nm², for the two new faces together.", "The slab is bare and stoichiometric. A learned potential (PET-OMat) chose its cut and starting positions, from which r²SCAN+rVV10 relaxed it, with its middle held. A reconstruction may have been missed.", "The values leave out spin–orbit coupling.", "The remaining notes are on the crystal's structure and ground state.", "Without spin–orbit coupling, a narrow gap in r²SCAN+rVV10 of a compound of Sb, Te, Hg or Tl can be too wide as well as too narrow."], "values": {"surface_energy_J_per_m2": 0.45, "ionisation_energy_eV": 3.63, "electron_affinity_eV": 2.64, "ionisation_energy_hse06_eV": 3.84, "electron_affinity_hse06_eV": 2.44, "gap_at_face_eV": 0.98, "tensile_surface_stress_averaged_over_directions_N_per_m": 0.0, "outer_atoms_move_out_from_slab_middle_A": {"Ba": -0.35}}, "structure": {"cell": {"a": 7.555, "b": 7.127, "c": 9.043, "beta": 107.29}, "sites": [["Ba", "2e", 0.1939, 0.25, 0.0459], ["Ba", "2e", 0.2152, 0.25, 0.5581], ["Sn", "2e", 0.7649, 0.25, 0.6876], ["Te", "2e", 0.5903, 0.25, 0.3791], ["Te", "2e", 0.6083, 0.25, 0.921], ["S", "4f", 0.0124, 0.0034, 0.2582]], "relaxed_in": "r²SCAN+rVV10", "starting_structure": "a guess, made by putting other elements into another crystal's structure, and relaxing or resizing it with learned potentials", "slab": {"atoms": 42, "thickness_A": 25.9, "surface_cell": {"a": 7.13, "b": 7.55, "gamma": 90.0}}}, "ground_state": {"method": "r²SCAN+rVV10", "program": "dft", "energy_above_hull_meV_per_atom": 0, "magnetic_order": "none"}, "run_times": {"this_property": ["The learned potential PET-OMat, first guess at the structure, which DFT may not use (14 atoms): 8 s on 4 vCPUs (Intel Xeon).", "The learned potential PET-OMat, screening and relaxations of candidate slabs, 3 runs (at most 128 atoms): from 45 s (1 face) to 4.1 min (14 faces) on 16 vCPUs (AMD EPYC), summing to 5.8 min.", "r²SCAN+rVV10 relaxation in a fixed cell, 6 runs (cell with vacuum): from 18 s (28 atoms, 9 k-points, 5 steps) to 35 s (42 atoms, 9 k-points, 4 steps) on 16 vCPUs (AMD EPYC), summing to 2.8 min.", "r²SCAN+rVV10 single point, 6 runs (9 k-points, cell with vacuum): from 9 s (28 atoms) to 24 s (42 atoms) on 16 vCPUs (AMD EPYC), summing to 1.7 min.", "r²SCAN+rVV10 single point, 6 runs: from 13 s (14 atoms, 36 k-points) to 35 s (28 atoms, 4 k-points, cell with vacuum) on 4 vCPUs (AMD EPYC), summing to 2.2 min.", "r²SCAN+rVV10 single point with band energies, 3 runs (42 atoms, 9 k-points, cell with vacuum): from 48 s to 60 s (both of those: bands at 14 k-points) on 16 vCPUs (AMD EPYC), summing to 2.7 min.", "r²SCAN+rVV10 single point with band energies, 2 runs (14 atoms, bands at 1 k-point): 11 s (3×3×3 k-mesh) and 15 s (36 k-points) on 4 vCPUs (AMD EPYC).", "HSE06 single point with band energies (14 atoms, 36 k-points, bands at 2 k-points): 21 s on 32 vCPUs (AMD EPYC).", "HSE06 single point, 3 runs (28 atoms, 4 k-points, cell with vacuum): 50 to 67 s each on 16 vCPUs (AMD EPYC), summing to 2.9 min.", "Together these used 4.6 vCPU-hours.", "These runs were for 3 cuts of its faces together."]}}